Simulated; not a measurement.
{"series": "Capture at the (0/-1) level of Si_Ga in crystalline InGaZnO₄, with Ga and Zn ordered in rows, alone and with a neighbouring defect", "what_changes": "the neighbour", "about": "These values are gathered from the members' own records, and the series may have further members that aren't given here. A pair of members is compared in the methods that have both. The methods disagree on it if two put it in opposite orders, each by more than any stated margin, and it's otherwise too close to tell if one is within that margin. Signs are counted likewise. A percentage is null where the mean size is within the margin. Agreement between methods doesn't show that they're right.", "quantities": [{"quantity": "the level above the valence band, in eV", "methods_and_checks": ["DFT, in supercells of 120 to 224 sites, with the screened hybrid HSE06, r²SCAN with 1/ε∞ of exact exchange (DD-r²SCAN), the middle-range hybrid HISS and plain r²SCAN. Each has its own band edges and its own curves, along the line between the two charges' minima. A small v is a vacancy. HSE06's levels passed their lab check, missing 55 measured ones, mostly in Si, Ge and GaN, by 0.13 eV on average (10% of the gap), while HISS's and r²SCAN's failed it. HSE06's differences within a host missed by 0.14 eV, nearly their own mean size, its only three in oxides were about 0.4 eV too shallow, and no gate oxide or silicon nitride was checked."], "members": [{"member": "Si_Ga–v_In", "note": "It lies on site 2 of In's 2 kinds (6 O at a mean 2.19 Å in the crystal). 0 is never the stable charge. Its own record has further notes.", "HSE06": 1.01, "DD-r²SCAN": 1.69, "HISS": 1.6}, {"member": "Si_Ga–v_Zn", "note": "0 is never the stable charge. Its own record has further notes.", "HSE06": 0.92, "DD-r²SCAN": 1.6, "HISS": 1.49, "r²SCAN": 0.16}, {"member": "Si_Ga–O_i", "note": "0 is never the stable charge. Its own record has further notes.", "HSE06": 1.67, "DD-r²SCAN": 2.27, "HISS": 2.17, "r²SCAN": 0.81}]}, {"quantity": "the mean of the two charges' relaxation energies, in eV", "methods_and_checks": ["DFT, in supercells of 120 to 224 sites, with the screened hybrid HSE06, r²SCAN with 1/ε∞ of exact exchange (DD-r²SCAN), the middle-range hybrid HISS and plain r²SCAN. Each has its own band edges and its own curves, along the line between the two charges' minima. A small v is a vacancy. These missed their lab check: 20 in HSE06, mostly in GaN, were too large by 0.17 eV on average (53% of their mean), as an offset and not a factor, though changes within a host were good to 28%."], "members": [{"member": "Si_Ga–v_In", "note": "It lies on site 2 of In's 2 kinds (6 O at a mean 2.19 Å in the crystal). 0 is never the stable charge. Its own record has further notes. HSE06's and r²SCAN's rest on an extended curve.", "HSE06": 1.11, "DD-r²SCAN": 1.23, "HISS": 1.32, "r²SCAN": 0.4}, {"member": "Si_Ga–v_Zn", "note": "0 is never the stable charge. Its own record has further notes. r²SCAN's rests on an extended curve.", "HSE06": 1.16, "DD-r²SCAN": 1.38, "HISS": 1.51, "r²SCAN": 0.37}, {"member": "Si_Ga–O_i", "note": "0 is never the stable charge. Its own record has further notes. r²SCAN's rests on an extended curve.", "HSE06": 1.72, "DD-r²SCAN": 1.86, "HISS": 1.98, "r²SCAN": 1.22}], "agreement": {"margin": 0.03, "all methods": {"on_each_member's_sign": {"agree": 3, "disagree": 0}, "on_each_pair's_order": {"agree": 2, "disagree": 0, "too_close_to_tell": 1}}, "DD-r²SCAN against HSE06": {"on_each_member's_sign": {"agree": 3, "disagree": 0}, "on_each_pair's_order": {"agree": 3, "disagree": 0}, "mean_difference": 0.16, "mean_absolute_difference_as_percent_of_the_mean_size": 12.0, "mean_absolute_difference_in_changes_between_members_as_percent_of_their_mean_size": 16.4}, "HISS against HSE06": {"on_each_member's_sign": {"agree": 3, "disagree": 0}, "on_each_pair's_order": {"agree": 3, "disagree": 0}, "mean_difference": 0.273, "mean_absolute_difference_as_percent_of_the_mean_size": 20.6, "mean_absolute_difference_in_changes_between_members_as_percent_of_their_mean_size": 23.0}, "r²SCAN against HSE06": {"on_each_member's_sign": {"agree": 3, "disagree": 0}, "on_each_pair's_order": {"agree": 2, "disagree": 0, "too_close_to_tell": 1}, "mean_difference": -0.667, "mean_absolute_difference_as_percent_of_the_mean_size": 50.1, "mean_absolute_difference_in_changes_between_members_as_percent_of_their_mean_size": 47.5}}}, {"quantity": "the classical barrier to capturing an electron, in eV, where the level is in the gap and the curves give one under 2.5", "methods_and_checks": ["DFT, in supercells of 120 to 224 sites, with the screened hybrid HSE06, r²SCAN with 1/ε∞ of exact exchange (DD-r²SCAN), the middle-range hybrid HISS and plain r²SCAN. Each has its own band edges and its own curves, along the line between the two charges' minima. A small v is a vacancy. These missed their lab check: half of 16 in HSE06 were 0.12 to 2.3 eV where the measured activation energy is under 0.09, so a high one doesn't show that the real capture is slow."], "members": [{"member": "Si_Ga–v_In", "note": "It lies on site 2 of In's 2 kinds (6 O at a mean 2.19 Å in the crystal). 0 is never the stable charge. Its own record has further notes. HSE06's, DD-r²SCAN's, HISS's and r²SCAN's rest on an extended curve."}, {"member": "Si_Ga–v_Zn", "note": "0 is never the stable charge. Its own record has further notes.", "HSE06": 0.09}, {"member": "Si_Ga–O_i", "note": "0 is never the stable charge. Its own record has further notes.", "HSE06": 0.09, "DD-r²SCAN": 0.02, "HISS": 0.02}]}, {"quantity": "the classical barrier to capturing a hole, in eV, where the level is in the gap and the curves give one under 2.5", "methods_and_checks": ["DFT, in supercells of 120 to 224 sites, with the screened hybrid HSE06, r²SCAN with 1/ε∞ of exact exchange (DD-r²SCAN), the middle-range hybrid HISS and plain r²SCAN. Each has its own band edges and its own curves, along the line between the two charges' minima. A small v is a vacancy. These missed their lab check: half of 16 in HSE06 were 0.12 to 2.3 eV where the measured activation energy is under 0.09, so a high one doesn't show that the real capture is slow."], "members": [{"member": "Si_Ga–v_In", "note": "It lies on site 2 of In's 2 kinds (6 O at a mean 2.19 Å in the crystal). 0 is never the stable charge. Its own record has further notes. HSE06's, DD-r²SCAN's, HISS's and r²SCAN's rest on an extended curve.", "HSE06": 0.0, "DD-r²SCAN": 0.07, "HISS": 0.03, "r²SCAN": 0.02}, {"member": "Si_Ga–v_Zn", "note": "0 is never the stable charge. Its own record has further notes. HSE06's, DD-r²SCAN's, HISS's and r²SCAN's rest on an extended curve.", "HSE06": 0.0, "DD-r²SCAN": 0.02, "HISS": 0.0, "r²SCAN": 0.03}, {"member": "Si_Ga–O_i", "note": "0 is never the stable charge. Its own record has further notes. HSE06's, DD-r²SCAN's, HISS's and r²SCAN's rest on an extended curve.", "HSE06": 0.03, "HISS": 0.06, "r²SCAN": 0.01}]}]}